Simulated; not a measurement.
{"formula": "SrMg2F6", "space_group": "P-31m", "property": "relaxed structure and formation energy", "method": {"name": "r²SCAN", "program": "our DFT code", "known_error": "On oxides and halides in our tests, it missed measured formation enthalpies by 0.07 eV per atom and volumes by 1% on average. Its competing phases and elements may have used any of our builds. Put on one zero, their energies agreed within 0.13 meV per atom in nine of ten, but about one magnetic run in fifty ended in another state."}, "notes": ["A learned potential took the relaxation's first steps, and DFT finished it. No distortion of lower symmetry was looked for, except any that an order of spins or orbitals brings, so the crystal may be unstable against one.", "The hull is built from a list of measured and predicted phases of these elements, in the same method. Most of those were relaxed by a learned potential and then loosely by DFT, which in a few left the potential's cell as it was.", "The formation energy is relative to fcc Sr (ferromagnetic in r²SCAN, unlike the real metal; the moments lower that metal by about 8 meV per Sr atom), hcp Mg and F₂ molecules.", "Our list of phases has no other structure of this formula, so none was compared.", "The gap of a halide in r²SCAN is typically 25 to 35% too narrow, by our tests."], "structure": {"cell": {"a": 5.227, "c": 5.181}, "sites": [["Sr", "1a", 0, 0, 0], ["Mg", "2d", "1/3", "2/3", 0.5], ["F", "6k", 0.3681, 0, 0.2904]], "relaxed_in": "r²SCAN", "before_relaxation": {"source": "a calculated one from the Alexandria database", "space_group": "P-31m", "cell": {"a": 5.316, "c": 5.204}, "sites": [["Sr", "1a", 0, 0, 0], ["Mg", "2d", "1/3", "2/3", 0.5], ["F", "6k", 0.3672, 0, 0.2896]]}}, "values": {"formation_energy_eV_per_atom": -3.949, "energy_above_hull_meV_per_atom": 21, "cohesive_energy_eV_per_atom": 5.11, "band_gap_eV": 7.99, "gap_is_direct": false, "least_direct_gap_eV": 8.1, "density_g_per_cm3": 3.39, "volume_Å3_per_atom": 13.62, "magnetic_order": "none", "dimensions_of_bonding": 3, "is_polar": false, "nearest_neighbours_Å": {"Mg–F": 1.98, "Sr–F": 2.44}, "neighbours": {"Sr": "6 F at 2.44 Å [SrF₆ octahedron, angles 86 to 94°]", "Mg": "6 F at 1.98 Å [MgF₆ octahedron, angles 81 to 94°]", "F": "2 Mg at 1.98 Å (99° apart) and 1 Sr at 2.44 Å"}, "shortest_distances_of_other_pairs_Å": {"Mg–Mg": 3.02, "Sr–Mg": 3.98}, "lowest_mixture_of_other_formulas": [{"formula": "MgF2", "space_group": "P4_2/mnm", "share_of_atoms": 0.667, "formation_energy_eV_per_atom": -3.835, "structure_is_from": "the Materials Project"}, {"formula": "SrF2", "space_group": "Fm-3m", "share_of_atoms": 0.333, "formation_energy_eV_per_atom": -4.24, "structure_is_from": "the Materials Project"}], "energy_above_that_mixture_meV_per_atom": 21}, "repeats": [{"of": "relaxation and ground state", "report": ["VASP relaxed SrMg₂F₆ again in r²SCAN, from our DFT code's structure but with its own starting spins, with VASP's own PAW files and energies of the elements. Our DFT code's values are in brackets.", "It has space group P-31m, with a = 5.215 Å (5.227 Å), c = 5.181 Å (5.181 Å), and no atom shifted by more than 0.003 Å within the cell.", "Formation energy: −3.973 eV per atom (−3.949).", "Volume: 13.56 Å³ per atom (13.62).", "Gap: 8.01 eV (7.99)."], "run_times": {"this_calculation": ["The learned potential PET-OMat, finite-difference Hessian to precondition DFT's relaxation (9 atoms): 10 s on 4 vCPUs (AMD EPYC)."]}}], "notes_on_the_results": {"notes": ["Through its 6 F, Sr shares corners with 12 Mg. Through its 6 F, Mg shares edges with 3 Mg, and corners with 6 Sr.", "The relaxed crystal is itself among the listed phases, one from Alexandria.", "No moments survive from a start with parallel spins.", "The band gap is indirect, from a point near k = (0.33, 0, 0) to Γ. The least direct gap lies at Γ. Here k is in the reciprocal axes of the conventional cell."]}, "run_times": {"relaxation_and_ground_state": ["The learned potential PET-MAD, first guess at the structure, which DFT may not use (9 atoms): 14 s on 4 vCPUs (AMD EPYC).", "Our DFT code, r²SCAN single point, 2 runs (9 atoms): 3 s (7×7×7 k-mesh) and 9 s (81 k-points, spin-polarised) on 4 vCPUs.", "Our DFT code, r²SCAN relaxation (9 atoms, 81 k-points, 4 steps): 4 s on 4 vCPUs (AMD EPYC 9R45).", "Our DFT code, r²SCAN single point with band energies, 2 runs (9 atoms, 81 k-points): 10 s (bands at 66 k-points) and 12 s (bands at 15 k-points) on 4 vCPUs.", "Together these used 3.5 vCPU-minutes."]}}